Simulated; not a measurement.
{"formula": "YCd4O(BO3)3", "space_group": "Cm", "property": "relaxed structure and ground state", "method": {"name": "r²SCAN0", "program": "dft", "in_general": "The crystal is relaxed with density functional theory in a plane-wave PAW code, using r²SCAN0, a hybrid of r²SCAN with a quarter of exact exchange, with spin. DFT starts from a learned potential's guess (PET-MAD or PET-OMat) where that lies near the starting structure, and from the starting structure too where the guess goes far. A few collinear magnetic orders are tried wherever a moment survives, and the relaxation keeps the starting symmetry unless such an order lowers it. All this is at 0 K, for perfectly ordered crystals, without zero-point energy, spin–orbit coupling, a Hubbard U or long-range dispersion forces. Here r²SCAN relaxes each crystal first and searches its magnetic orders. r²SCAN0 then relaxes it again on a coarser k-mesh, and its energy is corrected to the usual mesh by the change that r²SCAN shows between the two. In HSE06, where we tested it, that leaves an error of about 2 meV per atom in an insulator, and up to 20 in a metal. Where both functionals give a crystal no moments and a gap of over 0.15 eV, and r²SCAN shows that the coarser mesh displaces its structure, that is corrected in the same way."}, "structure": {"cell": {"a": 7.881, "b": 15.655, "c": 3.472, "beta": 100.04}, "sites": [["Y", "2a", 0.0006, 0, -0.0029], ["Cd", "4b", 0.1402, 0.388, 0.3344], ["Cd", "4b", 0.2621, 0.1838, 0.6362], ["B", "2a", 0.3698, 0, 0.7061], ["B", "4b", 0.4513, 0.3038, 0.0869], ["O", "2a", 0.1953, 0, 0.5848], ["O", "2a", 0.8231, 0, 0.4233], ["O", "4b", 0.0884, 0.1421, 0.0704], ["O", "4b", 0.2907, 0.3242, 0.891], ["O", "4b", 0.4559, 0.0761, 0.7661], ["O", "4b", 0.4749, 0.232, 0.3102]], "relaxed_in": "r²SCAN0", "starting_structure": "a measured one from the Crystallography Open Database", "before_relaxation": {"space_group": "Cm", "cell": {"a": 7.963, "b": 15.793, "c": 3.471, "beta": 100.09}, "sites": [["Y", "2a", 0, 0, 0], ["Cd", "4b", 0.1462, 0.388, 0.3361], ["Cd", "4b", 0.2625, 0.1785, 0.6401], ["B", "2a", 0.374, 0, 0.7052], ["B", "4b", 0.449, 0.302, 0.0752], ["O", "2a", 0.2026, 0, 0.5902], ["O", "2a", 0.8226, 0, 0.4242], ["O", "4b", 0.0844, 0.1422, 0.0782], ["O", "4b", 0.2881, 0.3209, 0.8862], ["O", "4b", 0.4615, 0.0763, 0.7642], ["O", "4b", 0.4723, 0.2302, 0.3012]]}}, "values": {"volume_Å3_per_atom": 11.72, "density_g_per_cm3": 5.75, "formation_energy_eV_per_atom": -2.285, "band_gap_eV": 4.92, "least_direct_gap_eV": 5.09, "magnetic_order": "none"}, "measured": ["Measured at an unlisted temperature: a = 7.963 Å, b = 15.793 Å, c = 3.471 Å and β = 100.09° (Zou et al., Journal of Materials Chemistry, 2012; COD 7208620). The relaxed volume is 1.9% smaller. In the measured cell, the relaxed fractional coordinates put every atom within 0.09 Å of its measured place."], "notes_on_the_results": {"notes": ["Relaxed YCd₄O(BO₃)₃: space group Cm, 18 atoms in the primitive cell, 11.72 Å³ per atom, 5.75 g/cm³", "Neighbours: Y has 6 O at 2.21 to 2.33 Å [YO₆ octahedron, angles 77 to 103°]. Cd1 has 6 O at 2.26 to 2.33 Å [CdO₆ octahedron, angles 79 to 103°]. Cd2 has 7 O (5 at 2.27 to 2.37 and 2 at 2.69 to 2.74 Å) [1 more O at 2.92 Å]. B1 and B2 have 3 O at 1.36 to 1.38 Å. O1 has 1 B at 1.37 Å and 2 Y at 2.27 and 2.33 Å. O2 has 2 Y at 2.21 and 2.23 Å and 2 Cd at 2.26 Å. O3 has 1 B at 1.38 Å, 2 Cd at 2.29 and 2.30 Å and 1 Y at 2.33 Å. O4 and O5 have 1 B at 1.37 Å and 3 Cd at 2.27 to 2.37 Å. O6 has 1 B at 1.36 Å and 4 Cd (2 at 2.28 to 2.31 and 2 at 2.69 to 2.74 Å). The shortest Cd–B distance is 2.72 Å, Cd–Cd 3.45 Å, Y–Y 3.47 Å and Y–Cd 3.70 Å.", "Formation energy: −2.285 eV per atom, from hcp Y (space group P6_3/mmc, antiferromagnetic in the lowest state that our search found in r²SCAN0, unlike the real metal), hcp Cd (space group P6_3/mmc), α-rhombohedral B (space group R-3m) and O₂ molecules.", "Magnetism: no moments.", "r²SCAN had relaxed the crystal to 11.90 Å³ per atom.", "Band gap (r²SCAN0): 4.92 eV, indirect, from the zone-boundary point k = (0, 1, 0) to Γ. The least direct gap is 5.09 eV, at Γ. On this structure r²SCAN's gap is 2.73 eV, and its least direct gap is 2.89 eV. Here k is in the reciprocal axes of the conventional cell."]}, "run_times": {"this_calculation": ["r²SCAN single point, 2 runs (18 atoms): 9 s (24 k-points) and 25 s (48 k-points, spin-polarised) on 4 vCPUs (Intel Xeon).", "r²SCAN single point, 2 runs (18 atoms, 192 k-points): 15 s each on 16 vCPUs (Intel Xeon).", "r²SCAN relaxation (18 atoms, 48 k-points, 6 steps): 10 s on 16 vCPUs (Intel Xeon).", "r²SCAN0 relaxation (18 atoms, 24 k-points, 6 steps): 44 s on 16 vCPUs (Intel Xeon).", "r²SCAN single point with band energies (18 atoms, 48 k-points, bands at 96 k-points): 15 s on 16 vCPUs (Intel Xeon).", "r²SCAN single point with band energies (18 atoms, 48 k-points, bands at 10 k-points): 18 s on 4 vCPUs (Intel Xeon).", "r²SCAN0 single point with band energies (18 atoms, 48 k-points, bands at 1 k-point): 98 s on 16 vCPUs (Intel Xeon).", "Together these used 56 vCPU-minutes."]}}